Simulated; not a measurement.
{"formula": "SrRuO3", "space_group": "P2_1/m", "property": "surface energy and band edges", "of": {"face": "(1 1 -1)", "termination": "O, with O at 0.14 Å and Ru at 0.65 Å beneath it as cut"}, "method": {"name": "r²SCAN on a slab", "program": "dft", "known_error": "Magnets with a gap are untested, and on ten faces of other crystals ionisation energies were on average 0.8 eV too low in r²SCAN and 0.4 eV off in HSE06, and up to 1.7 and 1.1 too low."}, "notes": ["The slab was started in the crystal's magnetic order, and no other was tried at the face.", "The band edges are the crystal's own, and leave out the face's states in the gap.", "The moments are sizes, for each element's outermost atoms, however deep those lie. Each is within a sphere whose radius is about 0.4 of its atom's shortest bond, so a change in that bond at the face changes the value by that alone.", "The cut parts a slightly buckled plane of atoms, and a face that ends in the whole plane can have very different values.", "The cut breaks 16.6 Sr–O (2.45 to 2.65 Å) and 8.3 Ru–O (2.05 to 2.10 Å) bonds per nm², for the two new faces together.", "The slab's atoms weren't shaken in DFT, so any distortion that orders the orbitals at the face may have been missed. In our tests with a U on six faces whose ions have a choice of orbitals, shaking lowered two surface energies, by 12 and 23%.", "The slab is bare and stoichiometric. A learned potential (PET-OMat) chose its cut and starting positions, from which r²SCAN relaxed it, with its middle held. A reconstruction may have been missed.", "The remaining notes are on the crystal's structure and ground state.", "r²SCAN can choose the wrong magnetic order, or give one to a crystal that really has none."], "caution": "Some of these results are doubtful; see the notes after them.", "values": {"surface_energy_J_per_m2": 1.17, "ionisation_energy_eV": 4.4, "electron_affinity_eV": 3.35, "gap_at_face_eV": 0.62, "filled_surface_states_above_valence_top_eV": 0.32, "empty_surface_states_below_conduction_bottom_eV": 0.1, "tensile_surface_stress_averaged_over_directions_N_per_m": 0.6, "outer_atoms_move_out_from_slab_middle_A": {"O": -0.25}, "moment_within_spheres_of_topmost_atoms_μB": {"O": 0.34, "Ru": 0.08}, "their_moment_within_spheres_in_the_crystal_μB": {"O": 0.05, "Ru": 0.97}}, "structure": {"cell": {"a": 6.19, "b": 3.241, "c": 6.656, "beta": 101.65}, "sites": [["Sr", "2e", 0.1771, 0.25, 0.2772], ["Ru", "2e", 0.6689, 0.25, 0.1635], ["O", "2e", 0.1388, 0.25, 0.8735], ["O", "2e", 0.5487, 0.25, 0.8483], ["O", "2e", 0.7573, 0.25, 0.4417]], "relaxed_in": "r²SCAN", "starting_structure": "a calculated one from the Alexandria database", "slab": {"atoms": 120, "thickness_A": 16.3, "surface_cell": {"a": 6.99, "b": 13.88, "gamma": 83.4}}}, "ground_state": {"method": "r²SCAN", "program": "dft", "energy_above_hull_meV_per_atom": 67, "magnetic_order": "antiferromagnetic"}, "notes_on_the_results": {"notes": ["Those differ slightly, which adds to the error of any difference between the runs, and can by itself fail a check.", "The gap at the face isn't converged with thickness: a thinner slab's is at most 0.04 eV.", "A calculation of the band edges in HSE06 failed, since the slab's spins changed in one of its runs.", "The surface stress isn't converged with thickness: a thinner slab gives 1.2 N/m.", "Another cut of this face gives 1.16 J/m².", "The remaining notes are on the crystal's structure and ground state.", "The crystal lies 67 meV per atom above another structure of this formula, one from the Materials Project in space group Pnma.", "Without a U, the gap in r²SCAN of a compound with moments on an open d shell can be several times too narrow.", "The ground state leaves out spin–orbit coupling, which is strong on Ru, and can change or remove the moments, and with them the order and any gap."]}, "run_times": {"this_property": ["The learned potential PET-OMat, first guess at the structure, which DFT may not use (20 atoms): 14 s on 4 vCPUs (Intel Xeon).", "The learned potential PET-OMat, screening and relaxations of candidate slabs, 4 runs: from 39 s (at most 96 atoms, 1 face) to 5.5 min (at most 96 atoms, 12 faces) on 16 vCPUs, summing to 11 min.", "r²SCAN relaxation in a fixed cell, 11 runs (spin-polarised, cell with vacuum): from 12 s (20 atoms, 15 k-points, 5 steps) to 16 min (120 atoms, 18 k-points, 9 steps) on 16 vCPUs, summing to 48 min.", "r²SCAN single point, 17 runs (spin-polarised): from 9 s (20 atoms, 56 k-points) to 25 min (120 atoms, 32 k-points, cell with vacuum) on 16 vCPUs (Intel Xeon), summing to 58 min.", "r²SCAN single point, 3 runs (20 atoms, cell with vacuum): from 14 s (15 k-points) to 41 s (45 k-points) on 4 vCPUs (Intel Xeon), summing to 73 s.", "r²SCAN single point with band energies, 5 runs (spin-polarised, cell with vacuum): from 81 s (40 atoms, 45 k-points, bands at 28 k-points) to 12 min (120 atoms, 32 k-points, bands at 17 k-points) on 16 vCPUs, summing to 27 min.", "r²SCAN single point with band energies (20 atoms, 30 k-points, bands at 1 k-point, spin-polarised): 19 s on 4 vCPUs (Intel Xeon).", "HSE06 single point with band energies (20 atoms, 30 k-points, bands at 5 k-points, spin-polarised): 96 s on 16 vCPUs (Intel Xeon).", "HSE06 single point, 2 runs (80 atoms, 6 k-points, spin-polarised, cell with vacuum): 12 to 26 min each on 32 vCPUs (Intel Xeon).", "HSE06 single point, 3 runs (cell with vacuum): from 35 s (20 atoms, 15 k-points) to 4.7 min (40 atoms, 10 k-points, spin-polarised) on 16 vCPUs (Intel Xeon), summing to 7.2 min.", "r²SCAN relaxation in a fixed cell, 2 runs (20 atoms, 15 k-points, spin-polarised, cell with vacuum, 7 steps): 3.4 to 3.9 min each on 16 vCPUs (Intel Xeon).", "Together these used 63 vCPU-hours.", "These runs were for 5 cuts of its faces together."]}}